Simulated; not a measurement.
{"formula": "Mg14CdZnO16", "space_group": "Pmmm", "property": "orbital make-up of the electronic states", "method": {"name": "r²SCAN, with Löwdin's projections of the states", "program": "our DFT code", "known_error": "In our tests on 61 crystals, our DFT code and VASP agreed within 0.05 eV on a centre and 1 point on a share nine times in ten, but another choice of orbitals often changes a share by 10 to 60% of itself, and typically moves a centre by 0.1 eV, or by 0.3 for an early metal's d and 0.7 for a metal's p."}, "notes": ["Our DFT code projects the states on free atoms' orbitals, made orthogonal by Löwdin's method, and our own script averages over energy, so counts and shares are approximate.", "A shell's centre is the mean energy of the middle 80% of its filled states, over all its element's atoms, and its marks are the means around their 10% and 90% points. Its count includes its share of the bonds, so a formally empty shell has one too.", "What a shell has below the lowest energy that is counted, as in the 2s bands of N, O and F, is left out, so its count can be short.", "In our tests against measurement (in arXiv:1505.05245 and arXiv:2007.11150), r²SCAN put the d states of Zn and Cd 1.6 to 3.2 eV too high.", "Energies are from the valence-band top, and states are counted down to −12 eV, or −17 for Cd 4d and Zn 3d. A shell may have gaps between its marks, so its centre is a mean and needn't be a level. Weight in a distant band can pull a mark far out, and the centre too.", "The shares of the highest filled and the lowest empty state are means over any states that are degenerate with them. Those within 0.3 eV can differ, since a flatter band nearby can outweigh that state.", "The remaining notes are on the crystal's structure and ground state.", "The gap in r²SCAN is typically 20 to 30% too narrow, by our tests."], "caution": "Some of these results are doubtful; see the notes after them.", "values": {"filled_shells": {"Cd 4d": {"electrons_per_atom": 9.9, "centre_eV": -7.4, "lower_mark_eV": -8.0, "upper_mark_eV": -4.1}, "Zn 3d": {"electrons_per_atom": 9.9, "centre_eV": -5.21, "lower_mark_eV": -6.1, "upper_mark_eV": -2.9}, "O 2p": {"electrons_per_atom": 5.5, "centre_eV": -3.29, "lower_mark_eV": -5.4, "upper_mark_eV": -1.9}}, "shares_within_0.3_eV_of_the_valence_band_top_percent": {"O 2p": 75, "Zn 3d": 12, "Cd 4d": 11, "the rest": 2}, "shares_within_0.3_eV_of_the_conduction_band_bottom_percent": {"O 2p": 7, "the rest": 93}, "shares_of_the_highest_filled_state_percent": {"O 2p": 76, "Zn 3d": 12, "Cd 4d": 11, "the rest": 1}, "shares_of_the_lowest_empty_state_percent": {"O 2p": 4, "the rest": 96}}, "structure": {"cell": {"a": 4.261, "b": 8.492, "c": 8.517}, "sites": [["Mg", "1a", 0, 0, 0], ["Mg", "1e", 0, 0.5, 0], ["Mg", "2o", 0.5, 0.2507, 0], ["Mg", "2p", 0.5, 0.2558, 0.5], ["Mg", "2s", 0.5, 0, 0.2448], ["Mg", "2t", 0.5, 0.5, 0.2494], ["Mg", "4u", 0, 0.2529, 0.2471], ["Cd", "1c", 0, 0, 0.5], ["Zn", "1g", 0, 0.5, 0.5], ["O", "1b", 0.5, 0, 0], ["O", "1d", 0.5, 0, 0.5], ["O", "1f", 0.5, 0.5, 0], ["O", "1h", 0.5, 0.5, 0.5], ["O", "2m", 0, 0.2517, 0], ["O", "2n", 0, 0.264, 0.5], ["O", "2q", 0, 0, 0.2352], ["O", "2r", 0, 0.5, 0.2429], ["O", "4v", 0.5, 0.2497, 0.251]], "relaxed_in": "r²SCAN", "starting_structure": "a calculated one from the Alexandria database"}, "ground_state": {"method": "r²SCAN", "program": "our DFT code", "energy_above_hull_meV_per_atom": 37, "magnetic_order": "none"}, "notes_on_the_results": {"notes": ["The rest of the states lies in shells that aren't named, such as most elements' outer s, or in no orbital, as between the atoms. At the conduction-band bottom it is so large that the named shells are a poor description. Most metals' empty p shells aren't projected on, so their neighbours' counts and shares take in part of that weight."]}, "run_times": {"this_property": ["Our DFT code, r²SCAN single point with density of states (32 atoms, 54 k-points, 637-point k-mesh for the density of states): 32 s on 16 vCPUs (AMD EPYC)."]}}